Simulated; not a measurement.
{"formula": "Y3Pt4Zn2", "space_group": "C2/m", "property": "optical response and colour of a metal", "method": {"name": "r²SCAN", "program": "dft", "known_error": "In our tests on 21 metals, its reflectance near 633 nm missed the measured one by 4 percentage points in the median, but by 19 to 28 in copper, TiN and AuAl₂, and in an earlier test by 38 in VN."}, "notes": ["The spectrum is that of independent particles, without local fields or spin–orbit coupling. The free electrons' damping isn't calculated, but taken as 0.1 eV. The transitions between bands are smeared by 0.1 eV, and their lifetimes, which would smooth peaks and dips, are left out.", "A reflectance is a flat surface's at normal incidence, and the colour is that of its mirror reflection in daylight. They and ε are means over polarisations. The film is free-standing and has that mean ε, and the sunlight is AM1.5G. The sphere is far smaller than the wavelength, and a value for a range is a mean over photon energy.", "The lowest plasmon is taken as the first energy at which ε₁ rises through zero with an ε₂ under 2, or under 5 if that zero is sharp. The strongest peak of energy loss can lie far higher. Over 8 eV ε₁ often grazes zero, so the plasmon can be many eV wide, and another zero could have counted. Its energy hasn't been tested against measurement."], "structure": {"cell": {"a": 10.989, "b": 4.199, "c": 8.633, "beta": 115.91}, "sites": [["Y", "2a", 0, 0, 0], ["Y", "4i", 0.3611, 0, 0.3045], ["Pt", "4i", 0.0797, 0, 0.4124], ["Pt", "4i", 0.2912, 0, 0.9316], ["Zn", "4i", 0.3356, 0, 0.6686]], "relaxed_in": "r²SCAN", "starting_structure": "a calculated one from the Alexandria database"}, "values": {"unscreened_plasma_energy_of_free_electrons_eV": 3.95, "least_unscreened_plasma_energy_over_polarisations_eV": 3.39, "polarisation_of_plasmon_and_onset": "in the direction in which the crystal conducts best", "lowest_plasmon_eV": 13.13, "interband_onset_eV": null, "reflectance_percent": {"450 nm": 48, "550 nm": 49, "633 nm": 53, "650 nm": 54}, "permittivity_at_633_nm": {"ε1": -2.5, "ε2": 16}, "interband_ε2": {"0.5 eV": 66, "0.75 eV": 41, "1 eV": 31, "1.25 eV": 26, "1.5 eV": 23, "2 eV": 15, "3 eV": 13, "5 eV": 6.1}, "plasmonic_quality_−ε1/ε2_at_633_nm": 0.16, "colour_CIELAB": {"L*": 76, "a*": 3, "b*": 2, "C*": 4}, "sunlight_absorbed_by_an_opaque_piece_percent": 42, "daylight_through_a_10_nm_film_percent": 31, "width_of_hyperbolic_range_eV": 0.0, "absorption_of_a_small_sphere_in_water_um2_per_um3": {"400 to 700 nm": 17, "700 to 1350 nm": 5.8}, "mean_interband_ε2_from_800_to_2500_nm": 34}, "ground_state": {"method": "r²SCAN", "program": "dft", "energy_above_hull_meV_per_atom": 47, "magnetic_order": "none"}, "notes_on_the_results": {"notes": ["The free electrons' plasma energy is 3.95 eV (4.5 along b, 3.8 at 29° from c and 3.4 at 54° from a). The plasmon is given for light polarised in the direction in which the crystal conducts best. That polarisation's ε₁ first rises through zero at 2.41 eV, but with an ε₂ of 13 that is too damped to count as a plasmon. The lowest zero that is sharp, or has little loss, is the plasmon at 13.13 eV.", "For light polarised in the direction in which the crystal conducts best, the ε₂ of the transitions between bands is already over 1 at 0.3 eV, the lowest energy that is looked at, so no onset is given. A clear window, in which it stays under 1 just above the plasmon, is looked for only where the plasmon lies under 5 eV.", "At 633 nm, by axis, ε is −4.3 + 16i along b, −4.1 + 16i at 26° from a and 0.77 + 15i at 52° from c. Depending on the polarisation, the reflectance runs from 48 to 56%, a contrast of 7 points by the unrounded values.", "The absorption of a small sphere of it in water has no strong, clear peak between 0.5 and 5 eV, but rises to 83 μm² per μm³ by 5 eV. The sphere's plasmon needs ε₁ near −3.5 and a small ε₂.", "From 1.85 eV to 3.32 eV, ε₁ is negative for one polarisation and positive for another, and that is the widest of several such stretches. But to count as hyperbolic it has to be larger in size than ε₂ in both, and no such range is 0.05 eV wide. Within that stretch it comes nearest at 2.36 eV, where ε is −3.2 + 14i at 23° from a and 3.9 + 12i at 49° from c."]}, "run_times": {"this_property": ["r²SCAN single point with independent-particle optics (9 atoms, 384 k-points, 96-point k-mesh for the optics, 153 bands, k·p interpolation between the k-points): 32 s on 16 vCPUs (AMD EPYC)."]}}